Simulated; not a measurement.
{"material": "monolayer PtS₂ on graphite", "family": "contacts to monolayer semiconductors", "design": {"channel": "PtS2", "contact": "graphite", "face": null}, "system": "monolayer PtS₂ on graphite", "channel": "PtS₂", "contact": "graphite", "contact_structure": "Bernal", "contact_face": "(0001)", "method": "One unstrained sheet on a slab of the contact, relaxed in r²SCAN+rVV10 by our DFT code, with 0.1 eV of Gaussian smearing, from a structure that the learned potential PET-MAD had chosen and relaxed. The free sheet's HSE06 band edges, with spin–orbit shifts from r²SCAN in VASP, are placed by the electrostatic potential at the sheet's innermost atoms. The values are the cells' weighted mean.", "check_against_measurements": {"summary": "Against published spectra of 18 monolayers on clean conductors (such as those of Bruix et al.), hole barriers were 0.20 eV off (root mean square, and 0.64 at worst), and the change from one channel to another 0.13 eV off, while three monolayer transistors' electron barriers (Xing et al. and Liu et al.) were 0.16 to 0.63 eV under the calculated ones. The change from one contact to another is much less sure: in those spectra it was 0.23 eV off, no better than predicting no change (0.20), and in devices, mostly of thicker flakes that were calculated as one sheet, it was 0.34 eV off against 0.42, a gain that rests on one laboratory's series, with only 5 of 14 large calculated changes measured at half their size or more. One more measured contact gave no result, as its relaxation didn't settle. A later comparison, with one spectrum each of MoSSe, WSSe, PtTe₂, phosphorene, arsenene and PbI₂ (such as that of Sakano et al.), was worse: their hole barriers were 0.38 eV off (0.73 for phosphorene), and a change of channel 0.41 eV, against 0.73 for predicting none. Beyond those, only the dichalcogenides of Mo and W, PtSe₂, InSe and GaSe were compared. The other properties, the metallic compounds and most of the other contacts weren't.", "properties": {"electron barrier": {"bar": "missed, with an error of 0.23 eV in a change of contact in spectra, against 0.20 for predicting no change, though it met the bar in devices and, over all the spectra, for a change of channel", "least_change_taken_as_resolved": "0.45 eV"}, "hole barrier": {"bar": "missed, with an error of 0.23 eV in a change of contact in spectra, against 0.20 for predicting no change, though it met the bar in devices and, over all the spectra, for a change of channel", "least_change_taken_as_resolved": "0.45 eV"}}, "failed": {"a barrier's change between two contacts, against spectra": "an error in a change of 0.23 eV, against a bar of 0.40 and 0.20 for predicting no change, though it beat that against devices"}}, "limits": "This is an ideal, clean and static contact to an undoped sheet, unlike a metal that is evaporated straight onto one. The free sheet's edges are moved rigidly, which leaves out the contact's screening of the gap and the mixing of their states. Barriers read from transistors can be far lower. Only pure Fe, Co and Ni have spin, and no charge density wave is looked for. The sheet can shift one thin slab's work function by up to about 0.3 eV.", "definitions": "The electron barrier is the sheet's conduction edge less the Fermi level, and the hole barrier the Fermi level less its valence edge. The spacing is between the two facing planes of atoms. The work of separation parts the two without letting either relax.", "free_sheet": {"structure": "1T", "lattice_A": [3.523, 3.523], "ionisation_energy_eV": 6.964, "electron_affinity_eV": 4.313}, "values": {"electron_barrier_eV": 0.456, "hole_barrier_eV": 2.194, "work_function_of_slab_underside_eV": 4.312, "vacuum_level_change_on_adding_sheet_eV": 0.459, "rigid_work_of_separation_J_per_m2": 0.306, "spacing_between_outer_planes_A": 3.384}, "cells": [{"contact_thickness": "3 layers", "contact_strains": [-0.0123, -0.0123], "area_A2": 96.75, "weight": 0.739, "values": {"electron_barrier_eV": 0.409, "hole_barrier_eV": 2.242, "work_function_of_slab_underside_eV": 4.206, "vacuum_level_change_on_adding_sheet_eV": 0.518, "rigid_work_of_separation_J_per_m2": 0.311, "spacing_between_outer_planes_A": 3.379}, "largest_force_eV_per_A": 0.009, "structure_from_learned_potential": {"cell_A": [[10.57, 0.0, 0.0], [-5.285, 9.154, 0.0], [0.0, 0.0, 27.302]], "symbols": ["Pt", "S", "S", "Pt", "S", "S", "Pt", "S", "S", "Pt", "S", "S", "Pt", "S", "S", "Pt", "S", "S", "Pt", "S", "S", "Pt", "S", "S", "Pt", "S", "S", "C", "C", "C", "C", "C", "C", "C", "C", "C", "C", "C", "C", "C", "C", "C", "C", "C", "C", "C", "C", "C", "C", "C", "C", "C", "C", "C", "C", "C", "C", "C", "C", "C", "C", "C", "C", "C", "C", "C", "C", "C", "C", "C", "C", "C", "C", "C", "C", "C", "C", "C", "C", "C", "C", "C", "C", "C", "C", "C", "C", "C", "C", "C", "C", "C", "C", "C", "C", "C", "C", "C", "C", "C", "C", "C", "C", "C", "C", "C", "C", "C", "C", "C", "C", "C", "C", "C", "C", "C", "C", "C", "C", "C", "C", "C", "C", "C", "C", "C", "C", "C", "C", "C", "C", "C", "C", "C", "C", "C", "C", "C", "C", "C", "C"], "positions_A": [[2.722, 7.227, 19.046], [2.722, 9.261, 20.301], [4.483, 8.25, 17.803], [0.962, 10.279, 19.049], [0.958, 12.318, 20.295], [2.727, 11.298, 17.804], [-0.8, 13.331, 19.038], [-0.802, 15.363, 20.292], [0.966, 14.354, 17.794], [6.247, 7.229, 19.048], [6.249, 9.263, 20.302], [8.01, 8.245, 17.805], [4.485, 10.279, 19.054], [4.484, 12.317, 20.302], [6.245, 11.293, 17.804], [2.723, 13.332, 19.049], [2.72, 15.367, 20.3], [4.484, 14.35, 17.805], [9.77, 7.228, 19.053], [9.771, 9.265, 20.301], [11.529, 8.246, 17.804], [8.01, 10.278, 19.048], [8.012, 12.317, 20.294], [9.773, 11.292, 17.795], [6.246, 13.329, 19.048], [6.248, 15.364, 20.299], [8.002, 14.348, 17.792], [-3.023, 8.19, 14.301], [-2.745, 5.781, 14.305], [-0.797, 7.227, 14.303], [1.15, 8.672, 14.302], [-0.519, 4.818, 14.298], [1.428, 6.263, 14.308], [3.375, 7.708, 14.304], [-0.242, 2.409, 14.305], [1.706, 3.855, 14.305], [3.653, 5.3, 14.302], [5.6, 6.744, 14.305], [0.037, 0.0, 14.308], [1.984, 1.445, 14.303], [3.931, 2.891, 14.302], [5.878, 4.336, 14.3], [4.209, 0.482, 14.307], [6.156, 1.927, 14.304], [8.104, 3.373, 14.3], [8.382, 0.963, 14.305], [1.428, 0.161, 14.306], [-3.579, 6.905, 14.305], [-1.631, 8.351, 14.302], [5.6, 0.643, 14.306], [-1.354, 5.942, 14.3], [0.593, 7.387, 14.303], [2.541, 8.832, 14.305], [-1.076, 3.533, 14.302], [0.872, 4.978, 14.305], [2.819, 6.424, 14.305], [4.766, 7.869, 14.302], [9.772, 1.124, 14.309], [1.15, 2.57, 14.3], [3.097, 4.015, 14.303], [5.044, 5.46, 14.303], [3.375, 1.606, 14.305], [5.322, 3.051, 14.301], [7.269, 4.496, 14.302], [7.547, 2.088, 14.298], [-3.06, 8.19, 10.742], [-2.782, 5.781, 10.742], [-0.834, 7.227, 10.742], [1.113, 8.672, 10.742], [-0.556, 4.818, 10.742], [1.391, 6.263, 10.742], [3.338, 7.708, 10.742], [-0.278, 2.409, 10.742], [1.669, 3.854, 10.742], [3.616, 5.3, 10.742], [5.563, 6.745, 10.742], [0.0, 0.0, 10.742], [1.947, 1.445, 10.742], [3.894, 2.891, 10.742], [5.841, 4.336, 10.742], [4.172, 0.482, 10.742], [6.119, 1.927, 10.742], [8.066, 3.372, 10.742], [8.345, 0.964, 10.742], [2.782, 0.321, 10.742], [-2.225, 7.066, 10.742], [-0.278, 8.511, 10.742], [6.954, 0.803, 10.742], [0.0, 6.102, 10.742], [1.947, 7.548, 10.742], [3.894, 8.993, 10.742], [0.278, 3.694, 10.742], [2.225, 5.139, 10.742], [4.172, 6.584, 10.742], [-4.45, 8.03, 10.742], [0.556, 1.285, 10.742], [2.503, 2.73, 10.742], [4.45, 4.175, 10.742], [6.398, 5.621, 10.742], [4.729, 1.766, 10.742], [6.676, 3.212, 10.742], [-1.947, 4.657, 10.742], [8.901, 2.248, 10.742], [-3.06, 8.19, 7.0], [-2.782, 5.781, 7.0], [-0.834, 7.227, 7.0], [1.113, 8.672, 7.0], [-0.556, 4.818, 7.0], [1.391, 6.263, 7.0], [3.338, 7.708, 7.0], [-0.278, 2.409, 7.0], [1.669, 3.854, 7.0], [3.616, 5.3, 7.0], [5.563, 6.745, 7.0], [0.0, 0.0, 7.0], [1.947, 1.445, 7.0], [3.894, 2.891, 7.0], [5.841, 4.336, 7.0], [4.172, 0.482, 7.0], [6.119, 1.927, 7.0], [8.066, 3.372, 7.0], [8.345, 0.964, 7.0], [1.391, 0.161, 7.0], [-3.616, 6.906, 7.0], [-1.669, 8.351, 7.0], [5.563, 0.642, 7.0], [-1.391, 5.942, 7.0], [0.556, 7.387, 7.0], [2.503, 8.833, 7.0], [-1.113, 3.533, 7.0], [0.834, 4.978, 7.0], [2.782, 6.424, 7.0], [4.729, 7.869, 7.0], [9.735, 1.124, 7.0], [1.113, 2.57, 7.0], [3.06, 4.015, 7.0], [5.007, 5.46, 7.0], [3.338, 1.606, 7.0], [5.285, 3.051, 7.0], [7.232, 4.497, 7.0], [7.51, 2.088, 7.0]]}, "structure_after_dft": {"cell_A": [[10.57, 0.0, 0.0], [-5.285, 9.154, 0.0], [0.0, 0.0, 27.302]], "symbols": ["Pt", "S", "S", "Pt", "S", "S", "Pt", "S", "S", "Pt", "S", "S", "Pt", "S", "S", "Pt", "S", "S", "Pt", "S", "S", "Pt", "S", "S", "Pt", "S", "S", "C", "C", "C", "C", "C", "C", "C", "C", "C", "C", "C", "C", "C", "C", "C", "C", "C", "C", "C", "C", "C", "C", "C", "C", "C", "C", "C", "C", "C", "C", "C", "C", "C", "C", "C", "C", "C", "C", "C", "C", "C", "C", "C", "C", "C", "C", "C", "C", "C", "C", "C", "C", "C", "C", "C", "C", "C", "C", "C", "C", "C", "C", "C", "C", "C", "C", "C", "C", "C", "C", "C", "C", "C", "C", "C", "C", "C", "C", "C", "C", "C", "C", "C", "C", "C", "C", "C", "C", "C", "C", "C", "C", "C", "C", "C", "C", "C", "C", "C", "C", "C", "C", "C", "C", "C", "C", "C", "C", "C", "C", "C", "C", "C", "C"], "positions_A": [[2.727, 7.23, 18.718], [2.727, 9.264, 19.967], [4.487, 8.251, 17.473], [0.967, 10.282, 18.718], [0.964, 12.319, 19.96], [2.732, 11.3, 17.473], [-0.795, 13.334, 18.708], [-0.796, 15.364, 19.96], [0.97, 14.355, 17.466], [6.251, 7.232, 18.718], [6.252, 9.265, 19.967], [8.014, 8.247, 17.474], [4.49, 10.282, 18.722], [4.489, 12.318, 19.967], [6.25, 11.296, 17.473], [2.728, 13.335, 18.718], [2.726, 15.368, 19.966], [4.49, 14.352, 17.474], [9.774, 7.231, 18.722], [9.776, 9.267, 19.966], [11.535, 8.247, 17.474], [8.014, 10.282, 18.718], [8.016, 12.318, 19.96], [9.776, 11.294, 17.466], [6.251, 13.333, 18.718], [6.252, 15.365, 19.966], [8.008, 14.352, 17.466], [-3.027, 8.19, 14.087], [-2.749, 5.781, 14.096], [-0.802, 7.226, 14.09], [1.145, 8.672, 14.087], [-0.524, 4.818, 14.086], [1.423, 6.263, 14.096], [3.37, 7.708, 14.091], [-0.246, 2.409, 14.094], [1.701, 3.854, 14.093], [3.649, 5.3, 14.09], [5.595, 6.745, 14.093], [0.033, -0.0, 14.094], [1.98, 1.445, 14.091], [3.926, 2.891, 14.09], [5.874, 4.336, 14.09], [4.205, 0.481, 14.096], [6.152, 1.927, 14.093], [8.099, 3.372, 14.091], [8.377, 0.963, 14.094], [1.423, 0.16, 14.092], [-3.584, 6.906, 14.095], [-1.637, 8.351, 14.089], [5.596, 0.642, 14.095], [-1.358, 5.942, 14.089], [0.589, 7.387, 14.089], [2.536, 8.832, 14.092], [-1.08, 3.533, 14.092], [0.867, 4.978, 14.095], [2.814, 6.424, 14.094], [4.761, 7.869, 14.088], [9.768, 1.124, 14.099], [1.145, 2.57, 14.088], [3.092, 4.014, 14.091], [5.039, 5.46, 14.091], [3.37, 1.606, 14.094], [5.318, 3.051, 14.091], [7.264, 4.496, 14.094], [7.542, 2.088, 14.088], [-3.06, 8.19, 10.759], [-2.782, 5.781, 10.759], [-0.834, 7.227, 10.759], [1.113, 8.672, 10.759], [-0.556, 4.818, 10.759], [1.391, 6.263, 10.759], [3.338, 7.708, 10.759], [-0.278, 2.409, 10.759], [1.669, 3.854, 10.759], [3.616, 5.3, 10.759], [5.563, 6.745, 10.759], [0.0, 0.0, 10.759], [1.947, 1.445, 10.759], [3.894, 2.891, 10.759], [5.841, 4.336, 10.759], [4.172, 0.482, 10.759], [6.119, 1.927, 10.759], [8.066, 3.372, 10.759], [8.345, 0.964, 10.759], [2.782, 0.321, 10.759], [-2.225, 7.066, 10.759], [-0.278, 8.511, 10.759], [6.954, 0.803, 10.759], [0.0, 6.102, 10.759], [1.947, 7.548, 10.759], [3.894, 8.993, 10.759], [0.278, 3.694, 10.759], [2.225, 5.139, 10.759], [4.172, 6.584, 10.759], [-4.45, 8.03, 10.759], [0.556, 1.285, 10.759], [2.503, 2.73, 10.759], [4.45, 4.175, 10.759], [6.398, 5.621, 10.759], [4.729, 1.766, 10.759], [6.676, 3.212, 10.759], [-1.947, 4.657, 10.759], [8.901, 2.248, 10.759], [-3.06, 8.19, 7.421], [-2.782, 5.781, 7.421], [-0.834, 7.227, 7.421], [1.113, 8.672, 7.421], [-0.556, 4.818, 7.421], [1.391, 6.263, 7.421], [3.338, 7.708, 7.421], [-0.278, 2.409, 7.421], [1.669, 3.854, 7.421], [3.616, 5.3, 7.421], [5.563, 6.745, 7.421], [0.0, 0.0, 7.421], [1.947, 1.445, 7.421], [3.894, 2.891, 7.421], [5.841, 4.336, 7.421], [4.172, 0.482, 7.421], [6.119, 1.927, 7.421], [8.066, 3.372, 7.421], [8.345, 0.964, 7.421], [1.391, 0.161, 7.421], [-3.616, 6.906, 7.421], [-1.669, 8.351, 7.421], [5.563, 0.642, 7.421], [-1.391, 5.942, 7.421], [0.556, 7.387, 7.421], [2.503, 8.833, 7.421], [-1.113, 3.533, 7.421], [0.834, 4.978, 7.421], [2.782, 6.424, 7.421], [4.729, 7.869, 7.421], [9.735, 1.124, 7.421], [1.113, 2.57, 7.421], [3.06, 4.015, 7.421], [5.007, 5.46, 7.421], [3.338, 1.606, 7.421], [5.285, 3.051, 7.421], [7.232, 4.497, 7.421], [7.51, 2.088, 7.421]]}}, {"contact_thickness": "3 layers", "contact_strains": [0.0348, 0.0348], "area_A2": 139.76, "weight": 0.261, "values": {"electron_barrier_eV": 0.59, "hole_barrier_eV": 2.06, "work_function_of_slab_underside_eV": 4.611, "vacuum_level_change_on_adding_sheet_eV": 0.294, "rigid_work_of_separation_J_per_m2": 0.294, "spacing_between_outer_planes_A": 3.397}, "largest_force_eV_per_A": 0.004, "structure_from_learned_potential": {"cell_A": [[-3.523, 12.205, 0.0], [-8.808, -9.154, 0.0], [0.0, 0.0, 27.597]], "symbols": ["Pt", "S", "S", "Pt", "S", "S", "Pt", "S", "S", "Pt", "S", "S", "Pt", "S", "S", "Pt", "S", "S", "Pt", "S", "S", "Pt", "S", "S", "Pt", "S", "S", "Pt", "S", "S", "Pt", "S", "S", "Pt", "S", "S", "Pt", "S", "S", "C", "C", "C", "C", "C", "C", "C", "C", "C", "C", "C", "C", "C", "C", "C", "C", "C", "C", "C", "C", "C", "C", "C", "C", "C", "C", "C", "C", "C", "C", "C", "C", "C", "C", "C", "C", "C", "C", "C", "C", "C", "C", "C", "C", "C", "C", "C", "C", "C", "C", "C", "C", "C", "C", "C", "C", "C", "C", "C", "C", "C", "C", "C", "C", "C", "C", "C", "C", "C", "C", "C", "C", "C", "C", "C", "C", "C", "C", "C", "C", "C", "C", "C", "C", "C", "C", "C", "C", "C", "C", "C", "C", "C", "C", "C", "C", "C", "C", "C", "C", "C", "C", "C", "C", "C", "C", "C", "C", "C", "C", "C", "C", "C", "C", "C", "C", "C", "C", "C", "C", "C", "C", "C", "C", "C", "C", "C", "C", "C", "C", "C", "C", "C", "C", "C", "C", "C", "C", "C", "C", "C", "C", "C", "C", "C", "C", "C", "C", "C", "C"], "positions_A": [[-14.826, -0.25, 19.344], [-14.824, 1.787, 20.593], [-13.063, 0.768, 18.098], [-16.587, 2.8, 19.342], [-16.588, 4.836, 20.592], [-14.826, 3.82, 18.098], [-18.348, 5.852, 19.342], [-18.349, 7.887, 20.595], [-16.587, 6.873, 18.092], [-13.063, 2.801, 19.342], [-13.064, 4.838, 20.592], [-11.299, 3.819, 18.092], [-14.826, 5.853, 19.342], [-14.825, 7.888, 20.594], [-13.065, 6.871, 18.097], [-16.587, 8.904, 19.344], [-16.588, 10.939, 20.596], [-14.825, 9.92, 18.099], [-11.302, 5.852, 19.341], [-11.303, 7.886, 20.595], [-9.539, 6.872, 18.098], [-13.063, 8.903, 19.344], [-13.064, 10.939, 20.595], [-11.3, 9.922, 18.099], [-14.826, 11.954, 19.344], [-14.826, 13.99, 20.594], [-13.067, 12.973, 18.096], [-7.779, 5.852, 19.346], [-7.778, 7.888, 20.597], [-6.018, 6.871, 18.1], [-9.541, 8.903, 19.346], [-9.542, 10.94, 20.594], [-7.781, 9.918, 18.096], [-11.303, 11.955, 19.343], [-11.302, 13.991, 20.594], [-9.541, 12.972, 18.098], [-13.064, 15.006, 19.343], [-13.065, 17.041, 20.594], [-11.302, 16.025, 18.099], [-2.748, 9.745, 14.554], [-4.51, 7.914, 14.549], [-10.851, -1.849, 14.546], [-6.272, 6.083, 14.548], [-3.805, 5.473, 14.551], [-1.339, 4.863, 14.548], [-8.033, 4.253, 14.547], [-5.567, 3.642, 14.55], [-3.1, 3.032, 14.552], [-0.634, 2.422, 14.549], [-9.794, 2.422, 14.556], [-7.328, 1.812, 14.549], [-4.862, 1.201, 14.549], [-2.396, 0.591, 14.547], [0.07, -0.019, 14.554], [-9.09, -0.019, 14.55], [-6.624, -0.629, 14.552], [-4.158, -1.24, 14.552], [-1.691, -1.85, 14.549], [-8.386, -2.46, 14.549], [-5.919, -3.07, 14.558], [-3.453, -3.68, 14.553], [-7.681, -4.901, 14.551], [-5.214, -5.512, 14.551], [-6.976, -7.342, 14.552], [-11.204, 2.015, 14.558], [-4.157, 9.338, 14.549], [-10.499, -0.426, 14.551], [-5.919, 7.508, 14.548], [-3.453, 6.898, 14.548], [-9.795, -2.867, 14.548], [-7.681, 5.677, 14.549], [-5.215, 5.066, 14.551], [-2.748, 4.456, 14.553], [-9.09, -5.308, 14.547], [-9.442, 3.846, 14.553], [-6.976, 3.236, 14.547], [-4.51, 2.625, 14.551], [-2.043, 2.015, 14.549], [-8.386, -7.749, 14.551], [-8.737, 1.405, 14.552], [-6.272, 0.795, 14.548], [-3.805, 0.184, 14.549], [-1.339, -0.426, 14.55], [-8.033, -1.036, 14.55], [-5.567, -1.646, 14.557], [-3.1, -2.256, 14.552], [-7.328, -3.477, 14.553], [-4.862, -4.088, 14.556], [-6.624, -5.918, 14.551], [-2.819, 9.764, 10.85], [-4.58, 7.933, 10.85], [-10.922, -1.831, 10.85], [-6.342, 6.102, 10.85], [-3.876, 5.492, 10.85], [-1.409, 4.882, 10.85], [-8.104, 4.272, 10.85], [-5.637, 3.662, 10.85], [-3.171, 3.051, 10.85], [-0.705, 2.441, 10.85], [-9.865, 2.441, 10.85], [-7.399, 1.831, 10.85], [-4.933, 1.22, 10.85], [-2.466, 0.61, 10.85], [0.0, 0.0, 10.85], [-9.16, 0.0, 10.85], [-6.694, -0.61, 10.85], [-4.228, -1.22, 10.85], [-1.762, -1.831, 10.85], [-8.456, -2.441, 10.85], [-5.99, -3.051, 10.85], [-3.523, -3.662, 10.85], [-7.751, -4.882, 10.85], [-5.285, -5.492, 10.85], [-7.047, -7.323, 10.85], [-10.218, 1.017, 10.85], [-3.171, 8.34, 10.85], [-9.513, -1.424, 10.85], [-4.933, 6.509, 10.85], [-2.466, 5.899, 10.85], [-8.808, -3.865, 10.85], [-6.694, 4.679, 10.85], [-4.228, 4.068, 10.85], [-1.762, 3.458, 10.85], [-8.104, -6.306, 10.85], [-8.456, 2.848, 10.85], [-5.99, 2.238, 10.85], [-3.523, 1.627, 10.85], [-1.057, 1.017, 10.85], [-10.922, 3.458, 10.85], [-7.751, 0.407, 10.85], [-5.285, -0.203, 10.85], [-2.819, -0.814, 10.85], [-3.876, 10.781, 10.85], [-7.047, -2.034, 10.85], [-4.58, -2.644, 10.85], [-5.637, 8.95, 10.85], [-6.342, -4.475, 10.85], [-7.399, 7.12, 10.85], [-9.16, 5.289, 10.85], [-2.819, 9.764, 7.0], [-4.58, 7.933, 7.0], [-10.922, -1.831, 7.0], [-6.342, 6.102, 7.0], [-3.876, 5.492, 7.0], [-1.409, 4.882, 7.0], [-8.104, 4.272, 7.0], [-5.637, 3.662, 7.0], [-3.171, 3.051, 7.0], [-0.705, 2.441, 7.0], [-9.865, 2.441, 7.0], [-7.399, 1.831, 7.0], [-4.933, 1.22, 7.0], [-2.466, 0.61, 7.0], [0.0, 0.0, 7.0], [-9.16, 0.0, 7.0], [-6.694, -0.61, 7.0], [-4.228, -1.22, 7.0], [-1.762, -1.831, 7.0], [-8.456, -2.441, 7.0], [-5.99, -3.051, 7.0], [-3.523, -3.662, 7.0], [-7.751, -4.882, 7.0], [-5.285, -5.492, 7.0], [-7.047, -7.323, 7.0], [-11.274, 2.034, 7.0], [-4.228, 9.357, 7.0], [-10.57, -0.407, 7.0], [-5.99, 7.526, 7.0], [-3.523, 6.916, 7.0], [-9.865, -2.848, 7.0], [-7.751, 5.696, 7.0], [-5.285, 5.085, 7.0], [-2.819, 4.475, 7.0], [-9.16, -5.289, 7.0], [-9.513, 3.865, 7.0], [-7.047, 3.255, 7.0], [-4.58, 2.644, 7.0], [-2.114, 2.034, 7.0], [-8.456, -7.73, 7.0], [-8.808, 1.424, 7.0], [-6.342, 0.814, 7.0], [-3.876, 0.203, 7.0], [-1.409, -0.407, 7.0], [-8.104, -1.017, 7.0], [-5.637, -1.627, 7.0], [-3.171, -2.238, 7.0], [-7.399, -3.458, 7.0], [-4.933, -4.068, 7.0], [-6.694, -5.899, 7.0]]}, "structure_after_dft": {"cell_A": [[-3.523, 12.205, 0.0], [-8.808, -9.154, 0.0], [0.0, 0.0, 27.597]], "symbols": ["Pt", "S", "S", "Pt", "S", "S", "Pt", "S", "S", "Pt", "S", "S", "Pt", "S", "S", "Pt", "S", "S", "Pt", "S", "S", "Pt", "S", "S", "Pt", "S", "S", "Pt", "S", "S", "Pt", "S", "S", "Pt", "S", "S", "Pt", "S", "S", "C", "C", "C", "C", "C", "C", "C", "C", "C", "C", "C", "C", "C", "C", "C", "C", "C", "C", "C", "C", "C", "C", "C", "C", "C", "C", "C", "C", "C", "C", "C", "C", "C", "C", "C", "C", "C", "C", "C", "C", "C", "C", "C", "C", "C", "C", "C", "C", "C", "C", "C", "C", "C", "C", "C", "C", "C", "C", "C", "C", "C", "C", "C", "C", "C", "C", "C", "C", "C", "C", "C", "C", "C", "C", "C", "C", "C", "C", "C", "C", "C", "C", "C", "C", "C", "C", "C", "C", "C", "C", "C", "C", "C", "C", "C", "C", "C", "C", "C", "C", "C", "C", "C", "C", "C", "C", "C", "C", "C", "C", "C", "C", "C", "C", "C", "C", "C", "C", "C", "C", "C", "C", "C", "C", "C", "C", "C", "C", "C", "C", "C", "C", "C", "C", "C", "C", "C", "C", "C", "C", "C", "C", "C", "C", "C", "C", "C", "C", "C", "C"], "positions_A": [[-14.823, -0.247, 18.93], [-14.823, 1.787, 20.178], [-13.06, 0.772, 17.686], [-16.585, 2.803, 18.932], [-16.585, 4.838, 20.178], [-14.823, 3.822, 17.687], [-18.346, 5.855, 18.931], [-18.347, 7.889, 20.178], [-16.584, 6.874, 17.683], [-13.061, 2.804, 18.932], [-13.061, 4.839, 20.178], [-11.298, 3.819, 17.684], [-14.823, 5.856, 18.932], [-14.823, 7.89, 20.178], [-13.064, 6.872, 17.685], [-16.585, 8.906, 18.932], [-16.585, 10.941, 20.178], [-14.823, 9.921, 17.686], [-11.3, 5.855, 18.93], [-11.301, 7.888, 20.178], [-9.538, 6.875, 17.686], [-13.061, 8.906, 18.932], [-13.061, 10.94, 20.178], [-11.297, 9.924, 17.686], [-14.823, 11.958, 18.932], [-14.823, 13.991, 20.178], [-13.064, 12.976, 17.685], [-7.777, 5.856, 18.932], [-7.775, 7.889, 20.178], [-6.015, 6.872, 17.686], [-9.538, 8.907, 18.934], [-9.539, 10.942, 20.178], [-7.779, 9.922, 17.684], [-11.3, 11.958, 18.931], [-11.298, 13.992, 20.178], [-9.537, 12.974, 17.686], [-13.061, 15.009, 18.933], [-13.062, 17.045, 20.178], [-11.3, 16.026, 17.686], [-2.763, 9.746, 14.291], [-4.524, 7.916, 14.284], [-10.866, -1.848, 14.284], [-6.286, 6.085, 14.285], [-3.819, 5.475, 14.295], [-1.353, 4.865, 14.288], [-8.047, 4.254, 14.284], [-5.582, 3.644, 14.291], [-3.115, 3.033, 14.294], [-0.648, 2.424, 14.285], [-9.809, 2.424, 14.296], [-7.343, 1.813, 14.284], [-4.876, 1.203, 14.285], [-2.41, 0.593, 14.283], [0.056, -0.017, 14.293], [-9.104, -0.018, 14.286], [-6.638, -0.627, 14.288], [-4.171, -1.237, 14.29], [-1.706, -1.848, 14.285], [-8.4, -2.458, 14.286], [-5.934, -3.069, 14.298], [-3.467, -3.679, 14.29], [-7.695, -4.9, 14.286], [-5.229, -5.51, 14.287], [-6.99, -7.34, 14.288], [-11.218, 2.017, 14.298], [-4.172, 9.34, 14.284], [-10.514, -0.425, 14.288], [-5.934, 7.509, 14.284], [-3.467, 6.899, 14.287], [-9.809, -2.865, 14.286], [-7.695, 5.678, 14.286], [-5.229, 5.068, 14.293], [-2.762, 4.458, 14.297], [-9.104, -5.306, 14.283], [-9.456, 3.848, 14.291], [-6.99, 3.237, 14.284], [-4.524, 2.626, 14.292], [-2.058, 2.017, 14.288], [-8.4, -7.747, 14.288], [-8.752, 1.407, 14.289], [-6.286, 0.796, 14.282], [-3.819, 0.186, 14.286], [-1.353, -0.424, 14.288], [-8.048, -1.034, 14.286], [-5.581, -1.644, 14.296], [-3.114, -2.255, 14.289], [-7.343, -3.476, 14.292], [-4.876, -4.086, 14.296], [-6.638, -5.917, 14.286], [-2.819, 9.764, 10.913], [-4.58, 7.933, 10.913], [-10.922, -1.831, 10.913], [-6.342, 6.102, 10.913], [-3.876, 5.492, 10.913], [-1.409, 4.882, 10.913], [-8.104, 4.272, 10.913], [-5.637, 3.662, 10.913], [-3.171, 3.051, 10.913], [-0.705, 2.441, 10.913], [-9.865, 2.441, 10.913], [-7.399, 1.831, 10.913], [-4.933, 1.22, 10.913], [-2.466, 0.61, 10.913], [0.0, 0.0, 10.913], [-9.16, 0.0, 10.913], [-6.694, -0.61, 10.913], [-4.228, -1.22, 10.913], [-1.762, -1.831, 10.913], [-8.456, -2.441, 10.913], [-5.99, -3.051, 10.913], [-3.523, -3.662, 10.913], [-7.751, -4.882, 10.913], [-5.285, -5.492, 10.913], [-7.047, -7.323, 10.913], [-10.218, 1.017, 10.913], [-3.171, 8.34, 10.913], [-9.513, -1.424, 10.913], [-4.933, 6.509, 10.913], [-2.466, 5.899, 10.913], [-8.808, -3.865, 10.913], [-6.694, 4.679, 10.913], [-4.228, 4.068, 10.913], [-1.762, 3.458, 10.913], [-8.104, -6.306, 10.913], [-8.456, 2.848, 10.913], [-5.99, 2.238, 10.913], [-3.523, 1.627, 10.913], [-1.057, 1.017, 10.913], [-10.922, 3.458, 10.913], [-7.751, 0.407, 10.913], [-5.285, -0.203, 10.913], [-2.819, -0.814, 10.913], [-3.876, 10.781, 10.913], [-7.047, -2.034, 10.913], [-4.58, -2.644, 10.913], [-5.637, 8.95, 10.913], [-6.342, -4.475, 10.913], [-7.399, 7.12, 10.913], [-9.16, 5.289, 10.913], [-2.819, 9.764, 7.527], [-4.58, 7.933, 7.527], [-10.922, -1.831, 7.527], [-6.342, 6.102, 7.527], [-3.876, 5.492, 7.527], [-1.409, 4.882, 7.527], [-8.104, 4.272, 7.527], [-5.637, 3.662, 7.527], [-3.171, 3.051, 7.527], [-0.705, 2.441, 7.527], [-9.865, 2.441, 7.527], [-7.399, 1.831, 7.527], [-4.933, 1.22, 7.527], [-2.466, 0.61, 7.527], [0.0, 0.0, 7.527], [-9.16, 0.0, 7.527], [-6.694, -0.61, 7.527], [-4.228, -1.22, 7.527], [-1.762, -1.831, 7.527], [-8.456, -2.441, 7.527], [-5.99, -3.051, 7.527], [-3.523, -3.662, 7.527], [-7.751, -4.882, 7.527], [-5.285, -5.492, 7.527], [-7.047, -7.323, 7.527], [-11.274, 2.034, 7.527], [-4.228, 9.357, 7.527], [-10.57, -0.407, 7.527], [-5.99, 7.526, 7.527], [-3.523, 6.916, 7.527], [-9.865, -2.848, 7.527], [-7.751, 5.696, 7.527], [-5.285, 5.085, 7.527], [-2.819, 4.475, 7.527], [-9.16, -5.289, 7.527], [-9.513, 3.865, 7.527], [-7.047, 3.255, 7.527], [-4.58, 2.644, 7.527], [-2.114, 2.034, 7.527], [-8.456, -7.73, 7.527], [-8.808, 1.424, 7.527], [-6.342, 0.814, 7.527], [-3.876, 0.203, 7.527], [-1.409, -0.407, 7.527], [-8.104, -1.017, 7.527], [-5.637, -1.627, 7.527], [-3.171, -2.238, 7.527], [-7.399, -3.458, 7.527], [-4.933, -4.068, 7.527], [-6.694, -5.899, 7.527]]}}], "run_times": ["starting structure from the learned potential PET-MAD, 2 runs (141 to 189 atoms): 108 to 169 s each on 16 vCPUs (AMD EPYC, Intel Xeon).", "r²SCAN+rVV10 relaxation in our DFT code, 2 runs (141 to 189 atoms): 728 to 889 s each on 60 vCPUs (AMD EPYC).", "r²SCAN+rVV10 single point in our DFT code, 2 runs (141 to 189 atoms): 189 to 292 s each on 60 vCPUs (AMD EPYC).", "r²SCAN+rVV10 single points on the whole and its two parts in our DFT code, 2 runs (141 to 189 atoms): 120 to 121 s each on 60 vCPUs (AMD EPYC)."]}